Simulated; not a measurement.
{"formula": "La2IrPdSi4", "space_group": "Amm2", "property": "Mössbauer parameters", "of": {"nucleus": "193Ir"}, "method": {"name": "r²SCAN", "program": "dft", "known_error": "These runs use's own PAW data, which differ from the ground state's."}, "notes": ["Spin–orbit coupling is left out, which can move the gradients at and beside Ir. In our tests it moved some heavy elements' by next to nothing, and Bi's in Bi₂Se₃ by over half."], "structure": {"cell": {"a": 4.245, "b": 4.349, "c": 16.968}, "sites": [["La", "2a", 0, 0, 0], ["La", "2b", 0.5, 0, 0.2122], ["Ir", "2a", 0, 0, 0.7879], ["Pd", "2b", 0.5, 0, 0.4276], ["Si", "2a", 0, 0, 0.3542], ["Si", "2a", 0, 0, 0.6476], ["Si", "2b", 0.5, 0, 0.5714], ["Si", "2b", 0.5, 0, 0.8552]], "relaxed_in": "r²SCAN", "starting_structure": "a calculated one from the Open Quantum Materials Database"}, "values": {"sites": {"Ir": {"isomer_shift_mm_per_s": 0.78, "quadrupole_splitting_mm_per_s": 0.56, "Vzz_1e21_V_per_m2": 3.4, "asymmetry": 0.65, "Vzz_axis": "along b"}}}, "ground_state": {"method": "r²SCAN", "program": "dft", "energy_above_hull_meV_per_atom": 17, "magnetic_order": "none"}, "notes_on_the_results": {"notes": ["The parameters are for atoms at rest. Velocities are for the γ ray of 73 keV. The splitting has the sign of eQVzz, for the ground level's tabulated quadrupole moment Q of +751 mb (Stone, IAEA, INDC(NDS)-0833, 2021).", "At Ir, a coarser mesh of k-points changes the quadrupole splitting by 0.03 mm/s.", "By Löwdin's projections in the DFT code, Ir's d orbitals hold 8.10 electrons, and dxy + dx²−y² − (dxz + dyz)/2 − dz² is +0.03, with z along the axis of Vzz. These counts move charge from anions to cations, so they compare only between sites with like neighbours, and to about 0.03 electron. A positive imbalance makes Vzz more positive, but uneven p orbitals, which aren't counted, often outweigh it.", "The isomer shift is against Ir metal, from the density at the nucleus by a straight line that is fitted to the measured shifts of 7 sites. So few sites make the known error itself unsure, and five of them are complex ions, which we calculated in salts of our own choice."]}, "run_times": {"this_property": ["r²SCAN single point with electric field gradients (8 atoms, 2,560 k-points): 1.8 min on 4 vCPUs (Intel Xeon).", "r²SCAN single point with electric field gradients on a coarser k-mesh as a check (8 atoms, 1,200 k-points): 82 s on 4 vCPUs (Intel Xeon).", "r²SCAN single point (8 atoms, 540 k-points): 36 s on 4 vCPUs (AMD EPYC).", "Together these used 15 vCPU-minutes."]}}